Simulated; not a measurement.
{"formula": "Tm2Au2In", "space_group": "P4/mbm", "property": "Bader charges", "method": {"name": "r²SCAN, with Bader's analysis of the density", "program": "our DFT code", "known_error": "In our tests on ten compounds of lanthanides with 4f in the core, our DFT code's charge on the lanthanide was 0.03 to 0.08 e higher than VASP's, and no other element's differed by more."}, "notes": ["A Bader charge is not an oxidation state: in a salt it's usually smaller, and in an alloy it also counts how the atoms share the space.", "Our own script averages the atoms' charges, and gives any maximum of the density on a bond between two like atoms of a non-metal or metalloid to those atoms.", "Electrons between the atoms, as in an electride, count as an atom's unless the density has a maximum there.", "The values leave out spin–orbit coupling.", "The remaining notes are on the crystal's structure and ground state.", "Tm is calculated as trivalent, with its 4f electrons held in the core, so their moment and levels are left out. Its PAW file is pslibrary's, regenerated with an added f projector that was set by agreement with VASP.", "The ground state's values with spin–orbit coupling are our DFT code's without it, plus the changes that VASP finds in r²SCAN, since our DFT code can't add it with our PAW files that hold 4f electrons in the core."], "values": {"mean_charges_e": {"Tm": 1.69, "Au": -1.55, "In": -0.28}, "mean_basin_volumes_Å3": {"Tm": 15.4, "Au": 27.1, "In": 26.8}}, "structure": {"cell": {"a": 7.839, "c": 3.638}, "sites": [["Tm", "4g", 0.1678, 0.6678, 0], ["Au", "4h", 0.3704, 0.8704, 0.5], ["In", "2b", 0, 0, 0.5]], "relaxed_in": "r²SCAN", "starting_structure": "a calculated one from the Materials Project"}, "ground_state": {"method": "r²SCAN", "program": "our DFT code", "energy_above_hull_meV_per_atom": 0, "magnetic_order_without_4f_moments": "none"}, "notes_on_the_results": {"notes": ["The remaining notes are on the crystal's structure and ground state.", "The crystal's relaxation began in space group P4_2/mnm with 20 atoms in the primitive cell, and ended within 0.03 Å of the higher symmetry of space group P4/mbm."]}, "run_times": {"this_property": ["Our DFT code, r²SCAN single point with Bader charges (10 atoms, 400 k-points): 29 s on 4 vCPUs (AMD EPYC)."]}}